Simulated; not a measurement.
{"formula": "TiVF6", "space_group": "Fm-3m", "property": "infrared spectrum", "method": {"name": "r²SCAN+U (U = 1.4 eV on Ti and 1 eV on V), from the harmonic vibrations at Γ and the Born charges, with those charges from Berry phases, and with the electronic permittivity in HSE06", "program": "dft", "known_error": "In our tests of r²SCAN on 200 measured infrared and Raman lines of 41 crystals, half of the frequencies were within 1.6% and nine in ten within 7%, soft ones worst, but no intensity was compared with a measurement; none of those tests was on a magnet."}, "notes": ["In our tests HSE06's electronic permittivity was 5% below the measured one in MnO, and 7 to 25% below PBEsol+U's in four oxides.", "By symmetry, the optical modes are A1g + Eg + T2g, seen in Raman spectra alone; 3T1u, seen in infrared spectra alone; and T1g + T2u, seen in neither.", "Only a few kinds of bond are examined in naming a mode's motion, so it may also stretch others.", "The lines are at their harmonic, transverse frequencies, and a negative one is imaginary. Stability away from Γ wasn't calculated. Intensities are areas, averaged over directions and for a mole of the formula as it's written. A relative one has the largest as 100, and is null where symmetry forbids the line. Only the main shares of the kinetic energy are given.", "The remaining notes are on the crystal's structure and ground state.", "In our tests on five chlorides and bromides, the gap in r²SCAN with a U was up to 1.5 eV too narrow. We have tested no fluoride, whose gap may be several eV too narrow.", "r²SCAN+U can choose the wrong magnetic order, or give one to a crystal that really has none."], "caution": "Some of these results are doubtful; see the notes after them.", "values": {"infrared_active_lines": 3, "strongest_line_cm-1": null, "as_calculated_for_the_unstable_structure": {"strongest_line_cm-1": 555, "its_intensity_km_per_mol": 4045, "total_intensity_km_per_mol": 4634, "highest_polar_longitudinal_frequency_cm-1": 666, "lines": [{"frequency_cm-1": -32, "symmetry": "T1g", "relative_intensity": null, "raman_active": false, "kinetic_energy": "F 100%"}, {"frequency_cm-1": 185, "symmetry": "T2u", "relative_intensity": null, "raman_active": false, "kinetic_energy": "F 100%"}, {"frequency_cm-1": 261, "symmetry": "T1u", "relative_intensity": 9, "raman_active": false, "kinetic_energy": "F 64%, V 30%"}, {"frequency_cm-1": 273, "symmetry": "T2g", "relative_intensity": null, "raman_active": true, "kinetic_energy": "F 100%"}, {"frequency_cm-1": 368, "symmetry": "T1u", "relative_intensity": 5, "raman_active": false, "kinetic_energy": "V 45%, Ti 42%"}, {"frequency_cm-1": 515, "symmetry": "Eg", "relative_intensity": null, "raman_active": true, "kinetic_energy": "F 100%", "motion": "stretches Ti–F"}, {"frequency_cm-1": 555, "symmetry": "T1u", "relative_intensity": 100, "raman_active": false, "kinetic_energy": "F 70%, Ti 29%", "motion": "stretches Ti–F"}, {"frequency_cm-1": 556, "symmetry": "A1g", "relative_intensity": null, "raman_active": true, "kinetic_energy": "F 100%", "motion": "stretches Ti–F"}]}}, "structure": {"cell": {"a": 7.827}, "sites": [["Ti", "4a", 0, 0, 0], ["V", "4b", 0.5, 0.5, 0.5], ["F", "24e", 0.2411, 0, 0]], "relaxed_in": "r²SCAN+U (U = 1.4 eV on Ti and 1 eV on V)", "starting_structure": "a guess, made by putting other elements into another crystal's structure, and relaxing or resizing it with learned potentials"}, "ground_state": {"method": "r²SCAN+U", "program": "dft", "energy_above_hull_meV_per_atom": 0, "magnetic_order": "ferromagnetic", "kind_of_order_is_decided_in_this_method": false}, "notes_on_the_results": {"notes": ["No line or strength counts as a value, since the structure is unstable.", "The Born charges, as means over directions and each element's atoms, are 6.21 for Ti, 1.09 for V and −1.22 for F. A line's dipole needn't follow from the mean Born charges, since their principal values run from −2.57 to −0.54 for F. A flat surface's strongest phonon polariton, at which the permittivity is −1, lies at 646 cm⁻¹.", "An imaginary frequency means that in r²SCAN+U the crystal would distort along that vibration. Moving the atoms along the vibration at 32i cm⁻¹ would lower the space group to I4/m, R-3 or C2/m, or further, depending on how its components are combined.", "The remaining notes are on the crystal's structure and ground state.", "The magnetic order is undecided, since the lowest states are too close to rank with confidence."]}, "run_times": {"this_property": ["r²SCAN+U finite-difference Γ-point phonons with their ground state (8 atoms, 6×6×6 k-mesh, spin-polarised): 26 s on 16 vCPUs (AMD EPYC).", "r²SCAN+U single point with Berry-phase polarisation, 5 runs (8 atoms, 7×7×7 k-mesh, spin-polarised): 9 to 16 s each on 4 vCPUs (AMD EPYC), summing to 72 s.", "r²SCAN+U single point with Berry-phase polarisation (8 atoms, 7×7×7 k-mesh, spin-polarised): 12 s on 16 vCPUs (AMD EPYC).", "HSE06 single point (8 atoms, 4×4×4 k-mesh, spin-polarised): 11 s on 16 vCPUs (AMD EPYC).", "HSE06 DFPT permittivity and Born charges with their ground state (8 atoms, 4×4×4 k-mesh, further k-points of its own for the field's response, spin-polarised): 1.9 min on 16 vCPUs (AMD EPYC).", "Together these used 49 vCPU-minutes."]}}